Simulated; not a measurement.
{"formula": "Nb2O2(Se2O5)(SeO3)2", "space_group": "Pc", "property": "point defect", "of": {"defect": "Ti on Nb's site", "site": ["Nb", "2a", 0.3496, 0.4932, 0.8893]}, "method": {"name": "DD-RSH-CAM supercell at one k-point, with the atoms held where r²SCAN left them after a search in PBEsol, and corrected for its size", "program": "VASP 6.6.1, with our DFT code for the band gap and the permittivities, and pydefect 0.10.1 for the correction", "known_error": "Four deep acceptors' levels were 0.4 to 1.2 eV deeper than measured."}, "notes": ["VASP then ran DD-RSH-CAM on five of the defect's structures and on the perfect cell, with the atoms held. Those are the states that were stable in r²SCAN or might become so, with any other spin that lay lowest in PBEsol but that neither of the two could hold, and the hybrid hasn't tested any other charge. The valence-band top is the perfect cell's highest level, moved by r²SCAN's step from its k-point to the true top, and the gap of 4.9 eV is DD-RSH-CAM's by our DFT code. DD-RSH-CAM's share of exact exchange falls from 100% at short range to 24% at long range, which is the inverse of the crystal's electronic permittivity, and is half way between at 0.4 Å. Where a band edge is made of d levels whose shell isn't full, DD-RSH-CAM's gap can be far too wide: by 1 to 3 eV in the monoxides from MnO to NiO (Liu et al., 2020, J. Phys.: Condens. Matter 32, 015502). In our tests it is 0.7 eV too wide in TiO₂, whose shell is empty, and in LiCoO₂, whose cobalt has no moment, it is 6.5 eV where HSE06 gives 4.2.", "The remaining notes are on the crystal's structure and ground state.", "The gap in r²SCAN is typically 20 to 30% too narrow, by our tests."], "caution": "Some of these results are doubtful; see the notes after them.", "values": {"stable_charges": null, "transition_levels": null}, "structure": {"cell": {"a": 11.461, "b": 6.724, "c": 7.59, "beta": 108.95}, "sites": [["Nb", "2a", 0, 0.0043, 0], ["Nb", "2a", 0.3496, 0.4932, 0.8893], ["Se", "2a", 0.0126, 0.4442, 0.7393], ["Se", "2a", 0.336, 0.0567, 0.1524], ["Se", "2a", 0.6613, 0.4824, 0.4333], ["Se", "2a", 0.6739, 0.0709, 0.7794], ["O", "2a", 0.0034, 0.0781, 0.2282], ["O", "2a", 0.011, 0.2871, 0.5592], ["O", "2a", 0.168, 0.4784, 0.8323], ["O", "2a", 0.1828, 0.0144, 0.0538], ["O", "2a", 0.3327, 0.2156, 0.3279], ["O", "2a", 0.3552, 0.4212, 0.6647], ["O", "2a", 0.3595, 0.2133, 0.9899], ["O", "2a", 0.5305, 0.4727, 0.5034], ["O", "2a", 0.5879, 0.0995, 0.3288], ["O", "2a", 0.6775, 0.246, 0.964], ["O", "2a", 0.7669, 0.4157, 0.626], ["O", "2a", 0.8205, 0.0212, 0.3891], ["O", "2a", 0.9921, 0.287, 0.9028]], "relaxed_in": "r²SCAN", "starting_structure": "a calculated one from the Materials Project"}, "ground_state": {"method": "r²SCAN", "program": "our DFT code", "energy_above_hull_meV_per_atom": 0, "magnetic_order": "none"}, "notes_on_the_results": {"notes": ["Charges from +3 to −1 were calculated, in a supercell of 76 atoms whose images lie 10.1 Å apart. There, at one mean-value k-point, away from Γ, VASP relaxed 22 defect structures with PBEsol, and then, with r²SCAN, the best at each charge that the defect held. A relaxation stops, often at its first step in the second functional, once it is predicted to gain under 4 meV more in the first or 8 meV in the second, and that gain is counted. One that runs out of steps may have up to 50 meV left. The size correction (after Kumagai and Oba) uses a static permittivity of 12.0 to 19.3 by axis. Of two sites it is on the one that is lowest at a charge of −1, by 0.07 eV in PBEsol. Its other charges were started only there, and on another site its levels may differ.", "Its levels in DD-RSH-CAM aren't settled, since not every run finished soundly.", "Counting from the valence-band top, the study from r²SCAN's energies, in HSE06's gap of 3.7 eV, has (+2/−1) unsettled at 0.70 eV. Not all of that study's levels are settled.", "These further numbers aren't settled. By DD-RSH-CAM's own states, at +3, +2, +1 and −1, (+3/+2) lies 0.71 eV above the valence-band top, and (+2/−1) lies 1.54 eV above the valence-band top."]}, "run_times": {"this_property": ["Our DFT code, r²SCAN DFPT permittivity and Born charges with their ground state (38 atoms, 24 k-points, further k-points of its own for the field's response): 2.3 min on 16 vCPUs (Intel Xeon).", "Our DFT code, RPA@r²SCAN dielectric matrix at one q-point with its ground state (38 atoms, 2 k-points, 2,308 empty bands, 100 eV screening cutoff): 69 s on 16 vCPUs (AMD EPYC).", "Our DFT code, DD-RSH-CAM single point (38 atoms, 18 k-points): 8.6 min on 16 vCPUs (Intel Xeon).", "Our DFT code, DD-RSH-CAM's screened stand-in single point with band energies (38 atoms, 18 k-points, bands at 1 k-point): 9.7 min on 16 vCPUs (Intel Xeon).", "Our DFT code, r²SCAN single point (38 atoms, 18 k-points): 18 s on 4 vCPUs (AMD EPYC).", "Our DFT code, HSE06 single point with band energies (38 atoms, 18 k-points, bands at 1 k-point): 8.9 min on 16 vCPUs (Intel Xeon).", "Our DFT code, r²SCAN single point with band energies (38 atoms, 36 k-points, bands at 4 k-points): 10 s on 16 vCPUs (AMD EPYC).", "Our DFT code, r²SCAN DFPT Γ-point phonons, permittivity and Born charges with their ground state (38 atoms, 24 k-points, further k-points of its own for the field's response): 11 s on one H100 GPU.", "pydefect, finite-size charge corrections, 35 runs: 1 to 6 s each on 4 vCPUs, summing to 1.7 min.", "Its runs, timed or not, include those on the perfect crystal, and the semilocal search for the defect's structures."]}}